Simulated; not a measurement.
{"formula": "Ba3InS4Cl", "space_group": "I4/mcm", "property": "relaxed structure and ground state", "method": {"name": "PBE0", "program": "dft", "in_general": "The crystal is relaxed with density functional theory in a plane-wave PAW code, using PBE0, a hybrid functional with a quarter of exact exchange, with spin. DFT starts from a learned potential's guess (PET-MAD or PET-OMat) where that lies near the starting structure, and from the starting structure too where the guess goes far. A few collinear magnetic orders are tried wherever a moment survives, and the relaxation keeps the starting symmetry unless such an order lowers it. All this is at 0 K, for perfectly ordered crystals, without zero-point energy, spin–orbit coupling, a Hubbard U or long-range dispersion forces. Here r²SCAN relaxes each crystal first and searches its magnetic orders. PBE0 then relaxes it again on a coarser k-mesh, and its energy is corrected to the usual mesh by the change that r²SCAN shows between the two. In HSE06, where we tested it, that leaves an error of about 2 meV per atom in an insulator, and up to 20 in a metal. Where both functionals give a crystal no moments and a gap of over 0.15 eV, and r²SCAN shows that the coarser mesh displaces its structure, that is corrected in the same way.", "caveats": ["Here k is in the reciprocal axes of the conventional cell. PBE0 is meant for wide gaps. In our tests, those that it put under 5 eV were 0.5 eV too wide on average, though ZnO's and AgCl's were a little too narrow."]}, "values": {"volume_Å3_per_atom": 28.33, "density_g_per_cm3": 4.5, "formation_energy_eV_per_atom": -2.007, "band_gap_eV": 4.61, "least_direct_gap_eV": 4.71, "magnetic_order": "none"}, "structure": {"cell": {"a": 8.401, "c": 14.454}, "sites": [["Ba", "4a", 0, 0, 0.25], ["Ba", "8h", 0.1549, 0.6549, 0], ["In", "4b", 0, 0.5, 0.25], ["S", "16l", 0.1577, 0.6577, 0.3579], ["Cl", "4c", 0, 0, 0]], "relaxed_in": "PBE0", "starting_structure": "a measured one from the Crystallography Open Database", "before_relaxation": {"space_group": "I4/mcm", "cell": {"a": 8.361, "c": 14.381}, "sites": [["Ba", "4a", 0, 0, 0.25], ["Ba", "8h", 0.1543, 0.6543, 0], ["In", "4b", 0, 0.5, 0.25], ["S", "16l", 0.1579, 0.6579, 0.3578], ["Cl", "4c", 0, 0, 0]]}}, "measured": ["Measured at an unlisted temperature: a = 8.361 Å and c = 14.381 Å (Pan et al., Journal of Solid State Chemistry, 2014; COD 1562238). The relaxed volume is 1.5% larger. In the measured cell, the relaxed fractional coordinates put every atom within 0.01 Å of its measured place."], "notes_on_the_results": {"notes": ["Relaxed Ba₃InS₄Cl: space group I4/mcm, 18 atoms in the primitive cell, 28.33 Å³ per atom, 4.50 g/cm³", "Neighbours: Ba1 has 8 S at 3.53 Å and 2 Cl at 3.61 Å. Ba2 has 6 S (2 at 3.03 and 4 at 3.33 Å) and 2 Cl at 3.18 Å. In has 4 S at 2.44 Å [InS₄ tetrahedron, angles 100 to 114°]. S has 1 In at 2.44 Å and 5 Ba (1 at 3.03, 2 at 3.33 and 2 at 3.53 Å). Cl has 6 Ba (4 at 3.18 and 2 at 3.61 Å). The shortest Ba–Ba distance is 3.68 Å.", "Formation energy: −2.007 eV per atom, from bcc Ba (space group Im-3m), tetragonal In (space group I4/mmm), orthorhombic S₈ (space group Fddd) and Cl₂ molecules.", "Magnetism: no moments.", "r²SCAN had relaxed the crystal to 28.46 Å³ per atom.", "Band gap (PBE0): 4.61 eV, indirect, from Γ to the zone-boundary point k = (0, 0, 1). The least direct gap is 4.71 eV, at the zone-boundary point k = (0, 0, 1). On this structure r²SCAN's gap is 3.33 eV, and its least direct gap is 3.41 eV. Here k is in the reciprocal axes of the conventional cell. PBE0 is meant for wide gaps. In our tests, those that it put under 5 eV were 0.5 eV too wide on average, though ZnO's and AgCl's were a little too narrow."]}, "run_times": {"this_calculation": ["r²SCAN single point, 4 runs (18 atoms): from 9 s to 19 s (both of those: 75 k-points) on 4 vCPUs (AMD EPYC), summing to 50 s.", "r²SCAN relaxation (18 atoms, 16 k-points, 4 steps): 9 s on 4 vCPUs (AMD EPYC).", "PBE0 relaxation (18 atoms, 2×2×2 k-mesh, 4 steps): 21 s on 16 vCPUs (AMD EPYC).", "r²SCAN single point with band energies, 2 runs (18 atoms, 16 k-points): 8 s (bands at 26 k-points) and 12 s (bands at 38 k-points) on 16 vCPUs (AMD EPYC).", "r²SCAN single point with band energies (18 atoms, 16 k-points, bands at 6 k-points): 9 s on 4 vCPUs (AMD EPYC).", "PBE0 single point with band energies (18 atoms, 16 k-points, bands at 4 k-points): 43 s on 16 vCPUs (AMD EPYC).", "Together these used 27 vCPU-minutes."]}}